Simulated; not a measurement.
{"formula": "CdBr2", "space_group": "R-3m", "property": "Seebeck coefficient against doping and temperature", "of": {"carriers": "electrons"}, "method": {"name": "Boltzmann equation at a constant relaxation time, on HSE06's bands with spin–orbit coupling, as our own script fitted them to its levels and r²SCAN's", "program": "The DFT code and BoltzTraP2 26.3.1", "known_error": "In our only tests with gaps over 1 eV in r²SCAN, on three oxides and TiCoSb, whose gaps reach 2.2 eV, it fell short of all 14 measured coefficients, typically by a third."}, "notes": ["BoltzTraP2 interpolated the bands from 226 k-points that symmetry leaves distinct, and misses further points near the edges by about 1 meV.", "Each mass is that of one parabolic band with as many electrons and the same conductivity or Seebeck coefficient.", "The values without an axis are for grains of all orientations side by side.", "While one sign of carrier conducts, the coefficient depends on how the relaxation time changes with energy, and not on its length. The second set of values has scattering in proportion to the density of states, which in doped crystals missed measurements by more, nearly always falling short, and sometimes had the wrong sign.", "Doping only moves the Fermi level in the static crystal's bands, which is crude at 10²¹ per cm³. Phonon drag and polarons are left out, and whether the crystal can be so doped or so heated isn't calculated.", "The remaining notes are on the crystal's structure and ground state.", "The gap of a halide in r²SCAN+rVV10 is typically 25 to 35% too narrow, by our tests."], "caution": "Some of these results are doubtful; see the notes after them.", "structure": {"cell": {"a": 3.981, "c": 18.869}, "sites": [["Cd", "3a", 0, 0, 0], ["Br", "6c", 0, 0, 0.2503]], "relaxed_in": "r²SCAN+rVV10", "starting_structure": "a calculated one from the Materials Project"}, "values": {"net_doping_per_cm3": [1e+18, 1e+19, 1e+20, 1e+21], "seebeck_coefficient_microvolt_per_K": {"300 K": [-330, -149, -40, null], "600 K": [-420, -229, -79, null], "900 K": [-475, -281, -116, null]}, "seebeck_coefficient_with_scattering_by_density_of_states_microvolt_per_K": {"300 K": [-282, -111, -21, null], "600 K": [-370, -182, -44, null], "900 K": [-421, -228, -66, null]}, "seebeck_coefficient_by_axis_microvolt_per_K": {"a": {"300 K": [-330, -149, -40, null], "600 K": [-420, -229, -79, null], "900 K": [-476, -281, -116, null]}, "c": {"300 K": [-330, -149, -40, null], "600 K": [-420, -228, -78, null], "900 K": [-475, -280, -115, null]}}, "conductivity_over_relaxation_time_1e18_per_ohm_m_s": {"300 K": [0.098, 0.97, 8.6, null], "600 K": [0.094, 0.93, 8.5, null], "900 K": [0.09, 0.89, 8.2, null]}, "conductivity_over_relaxation_time_by_axis_1e18_per_ohm_m_s": {"a": {"300 K": [0.1, 0.99, 8.8, null], "600 K": [0.097, 0.95, 8.7, null], "900 K": [0.092, 0.92, 8.4, null]}, "c": {"300 K": [0.094, 0.92, 8.2, null], "600 K": [0.09, 0.89, 8.1, null], "900 K": [0.086, 0.85, 7.8, null]}}, "fermi_level_above_the_conduction_band_bottom_eV": {"300 K": [-0.03, 0.05, 0.26, null], "600 K": [-0.12, 0.01, 0.25, null], "900 K": [-0.23, -0.04, 0.23, null]}, "conductivity_mass_in_electron_masses": {"300 K": [0.29, 0.29, 0.33, null], "600 K": [0.3, 0.3, 0.33, null], "900 K": [0.31, 0.32, 0.34, null]}, "seebeck_mass_in_electron_masses": {"300 K": [0.28, 0.28, 0.29, null], "600 K": [0.28, 0.28, 0.29, null], "900 K": [0.29, 0.29, 0.31, null]}, "highest_power_factor_over_relaxation_time_1e10_W_per_m_K2_s": {"300 K": 2.2, "600 K": 5.9, "900 K": 14}, "doping_at_that_power_factor_per_cm3": {"300 K": 1e+19, "600 K": 4e+19, "900 K": 3e+20}, "seebeck_coefficient_at_that_power_factor_microvolt_per_K": {"300 K": -131, "600 K": -136, "900 K": -78}, "with_a_coefficient_of_at_least_100_microvolt_per_K": {"highest_power_factor_over_relaxation_time_1e10_W_per_m_K2_s": {"900 K": 11}, "doping_at_that_power_factor_per_cm3": {"900 K": 9e+19}, "seebeck_coefficient_at_that_power_factor_microvolt_per_K": {"900 K": -122}}, "gap_of_these_bands_eV": 3.89}, "ground_state": {"method": "r²SCAN+rVV10", "program": "dft", "energy_above_hull_meV_per_atom": 0, "magnetic_order": "none"}, "notes_on_the_results": {"notes": ["The bands are r²SCAN's, corrected by a fit to HSE06's own levels at 58 k-points. Near the edges the fit misses a point that is left out of it by about 2 meV, on average.", "The bands have a gap of 3.89 eV, against a gap of 3.35 eV in r²SCAN with spin–orbit coupling.", "Within 0.3 eV of their bottom, the conduction bands have minima at Γ (one valley).", "A null Seebeck coefficient at one doping is where the Fermi level would lie over 0.5 eV beyond the gap, which wasn't calculated.", "The highest power factor is sought among the dopings of 10¹⁷ to 10²¹ per cm³ that give the coefficient the carriers' own sign, and leave the Fermi level within 0.5 eV of the gap. At 900 K it is still rising at one of those limits. At 900 K its coefficient is under 100 μV/K in size, so the carriers' own conduction of heat would leave a poor thermoelectric."]}, "run_times": {"this_property": ["r²SCAN single point, 2 runs (3 atoms): 5 s (108 k-points) and 6 s (500 k-points) on 4 vCPUs (AMD EPYC).", "r²SCAN single point with band energies, 3 runs (3 atoms, 108 k-points): from 4 s (bands at 35 k-points) to 6 s (bands at 89 k-points) on 4 vCPUs (AMD EPYC), summing to 15 s.", "r²SCAN+SOC single point with band energies, 4 runs (3 atoms, 108 k-points): from 6 s (bands at 10 k-points) to 11 s (bands at 58 k-points) on 4 vCPUs (AMD EPYC), summing to 30 s.", "r²SCAN+SOC single point with band energies (3 atoms, 108 k-points, bands at 173 k-points): 8 s on 16 vCPUs (AMD EPYC).", "Gaussian-process model of a hybrid's correction to the bands, 3 runs: 1 s each on 4 vCPUs (Intel Xeon), summing to 3 s.", "HSE06+SOC single point with band energies, 2 runs (3 atoms, 64 k-points, light settings): 31 s (bands at 28 k-points) and 31 s (bands at 20 k-points) on 16 vCPUs (AMD EPYC).", "BoltzTraP2, band interpolation and Boltzmann transport (3 atoms, 6 bands, 226 irreducible k-points): 7 s on 4 vCPUs (Intel Xeon).", "BoltzTraP2, band interpolation and search for valleys (3 atoms, 6 bands, 226 irreducible k-points): 3 s on 4 vCPUs (Intel Xeon).", "Together these used 23 vCPU-minutes."]}}